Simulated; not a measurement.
{"formula": "Nb5Ir7", "space_group": "Pmm2", "property": "optical response and colour of a metal", "method": {"name": "r²SCAN", "program": "dft", "known_error": "In our tests on 21 metals, its reflectance near 633 nm missed the measured one by 4 percentage points in the median, but by 19 to 28 in copper, TiN and AuAl₂, and in an earlier test by 38 in VN."}, "notes": ["The spectrum is that of independent particles, without local fields or spin–orbit coupling. The free electrons' damping isn't calculated, but taken as 0.1 eV. The transitions between bands are smeared by 0.1 eV, and their lifetimes, which would smooth peaks and dips, are left out.", "A reflectance is a flat surface's at normal incidence, and the colour is that of its mirror reflection in daylight. They and ε are means over polarisations. The film is free-standing and has that mean ε, and the sunlight is AM1.5G. The sphere is far smaller than the wavelength, and a value for a range is a mean over photon energy.", "The lowest plasmon is taken as the first energy at which ε₁ rises through zero with an ε₂ under 2, or under 5 if that zero is sharp. The strongest peak of energy loss can lie far higher. Over 8 eV ε₁ often grazes zero, so the plasmon can be many eV wide, and another zero could have counted. Its energy hasn't been tested against measurement."], "structure": {"cell": {"a": 2.826, "b": 13.703, "c": 4.829}, "sites": [["Nb", "1a", 0, 0, 0], ["Nb", "2g", 0, 0.166, 0.3789], ["Nb", "2g", 0, 0.3404, 0.7411], ["Ir", "1b", 0, 0.5, 0.0731], ["Ir", "1c", 0.5, 0, 0.5103], ["Ir", "1d", 0.5, 0.5, 0.5588], ["Ir", "2h", 0.5, 0.1701, 0.875], ["Ir", "2h", 0.5, 0.3365, 0.2263]], "relaxed_in": "r²SCAN", "starting_structure": "a calculated one from the Materials Project"}, "values": {"unscreened_plasma_energy_of_free_electrons_eV": 4.92, "least_unscreened_plasma_energy_over_polarisations_eV": 3.09, "polarisation_of_plasmon_and_onset": "along a", "lowest_plasmon_eV": 13.37, "interband_onset_eV": null, "reflectance_percent": {"450 nm": 58, "550 nm": 59, "633 nm": 60, "650 nm": 60}, "permittivity_at_633_nm": {"ε1": 0.16, "ε2": 29}, "interband_ε2": {"0.5 eV": 109, "0.75 eV": 78, "1 eV": 52, "1.25 eV": 38, "1.5 eV": 33, "2 eV": 29, "3 eV": 25, "5 eV": 14}, "colour_CIELAB": {"L*": 81, "a*": 1, "b*": 1, "C*": 1}, "sunlight_absorbed_by_an_opaque_piece_percent": 35, "daylight_through_a_10_nm_film_percent": 15, "width_of_hyperbolic_range_eV": 0.0, "absorption_of_a_small_sphere_in_water_um2_per_um3": {"400 to 700 nm": 9.4, "700 to 1350 nm": 3.7}, "mean_interband_ε2_from_800_to_2500_nm": 58}, "ground_state": {"method": "r²SCAN", "program": "dft", "energy_above_hull_meV_per_atom": 96, "magnetic_order": "none"}, "notes_on_the_results": {"notes": ["The free electrons' plasma energy is 4.92 eV (6.2 along a, 3.1 along b and 4.9 along c). The plasmon is given for light polarised along a, where the crystal conducts best. With the transitions between bands, the lowest plasmon lies at 13.37 eV, where that polarisation's ε₁ rises through zero and ε₂, with the free electrons' part, is 1.8.", "For light polarised along a, the ε₂ of the transitions between bands is already over 1 at 0.3 eV, the lowest energy that is looked at, so no onset is given. A clear window, in which it stays under 1 just above the plasmon, is looked for only where the plasmon lies under 5 eV.", "At 633 nm, by axis, ε is −2.3 + 30i along a, −3.5 + 29i along b and 6.2 + 29i along c. Depending on the polarisation, it reflects 61% along a, 62% along b and 57% along c, a contrast of 5 points.", "The absorption of a small sphere of it in water has no strong, clear peak between 0.5 and 5 eV, but rises to 38 μm² per μm³ by 5 eV. The sphere's plasmon needs ε₁ near −3.5 and a small ε₂.", "From 1.50 eV to 3.31 eV, ε₁ is negative for one polarisation and positive for another. But to count as hyperbolic it has to be larger in size than ε₂ in both, and no such range is 0.05 eV wide. Within that stretch it comes nearest at 2.64 eV, where ε is −4.9 + 26i along a, 1.8 + 28i along b and 5.1 + 25i along c."]}, "run_times": {"this_property": ["r²SCAN single point with independent-particle optics (12 atoms, 336 k-points, 168-point k-mesh for the optics, 215 bands, k·p interpolation between the k-points): 5.3 min on 4 vCPUs (Intel Xeon)."]}}